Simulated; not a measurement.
{"formula": "Y8AsTe4S3", "space_group": "R-3m", "property": "optical response and colour of a metal", "method": {"name": "r²SCAN+rVV10", "program": "dft", "known_error": "In our tests on 21 metals, its reflectance near 633 nm missed the measured one by 4 percentage points in the median, but by 19 to 28 in copper, TiN and AuAl₂, and in an earlier test by 38 in VN."}, "notes": ["The spectrum is that of independent particles, without local fields or spin–orbit coupling. The free electrons' damping isn't calculated, but taken as 0.1 eV. The transitions between bands are smeared by 0.1 eV, and their lifetimes, which would smooth peaks and dips, are left out.", "A reflectance is a flat surface's at normal incidence, and the colour is that of its mirror reflection in daylight. They and ε are means over polarisations. The film is free-standing and has that mean ε, and the sunlight is AM1.5G. The sphere is far smaller than the wavelength, and a value for a range is a mean over photon energy. The dip is the lowest clear local minimum from 390 to 750 nm, and its place is only rough.", "The lowest plasmon is taken as the first energy at which ε₁ rises through zero with an ε₂ under 2, or under 5 if that zero is sharp. The strongest peak of energy loss can lie far higher. Over 8 eV ε₁ often grazes zero, so the plasmon can be many eV wide, and another zero could have counted. Its energy hasn't been tested against measurement."], "values": {"unscreened_plasma_energy_of_free_electrons_eV": 2.84, "least_unscreened_plasma_energy_over_polarisations_eV": 1.69, "polarisation_of_plasmon_and_onset": "across c", "lowest_plasmon_eV": 16.6, "interband_onset_eV": null, "reflectance_percent": {"450 nm": 24, "550 nm": 36, "633 nm": 43, "650 nm": 43}, "permittivity_at_633_nm": {"ε1": 0.83, "ε2": 13}, "dip_in_reflectance": {"wavelength_nm": 420, "reflectance_percent": 22}, "interband_ε2": {"0.5 eV": 66, "0.75 eV": 41, "1 eV": 13, "1.25 eV": 7.0, "1.5 eV": 7.0, "2 eV": 12, "3 eV": 4.5, "5 eV": 8.1}, "colour_CIELAB": {"L*": 67, "a*": 2, "b*": 17, "C*": 17}, "sunlight_absorbed_by_an_opaque_piece_percent": 52, "daylight_through_a_10_nm_film_percent": 45, "width_of_hyperbolic_range_eV": 0.76, "absorption_of_a_small_sphere_in_water_um2_per_um3": {"400 to 700 nm": 24, "700 to 1350 nm": 11}, "mean_interband_ε2_from_800_to_2500_nm": 24}, "structure": {"cell": {"a": 8.182, "c": 20.911}, "sites": [["Y", "6c", 0, 0, 0.2654], ["Y", "18h", 0.1643, 0.8357, 0.5975], ["As", "3a", 0, 0, 0], ["Te", "3b", 0, 0, 0.5], ["Te", "9d", 0.5, 0, 0.5], ["S", "9e", 0.5, 0, 0]], "relaxed_in": "r²SCAN+rVV10", "starting_structure": "a calculated one from the Alexandria database"}, "ground_state": {"method": "r²SCAN+rVV10", "program": "dft", "energy_above_hull_meV_per_atom": 32, "magnetic_order": "none"}, "notes_on_the_results": {"notes": ["The free electrons' plasma energy is 2.84 eV (3.3 across c and 1.7 along c). The plasmon is given for light polarised across c, where the crystal conducts best. That polarisation's ε₁ first rises through zero at 0.33 eV, but with an ε₂ of 71 that is too damped to count as a plasmon. The lowest zero that is sharp, or has little loss, is the plasmon at 16.60 eV.", "Up to 8 eV, the mean ε₂ of the transitions between bands has local peaks of 66 at 0.6 eV, 14 at 1.9 eV and 8.1 at 4.9 eV. For light polarised across c, the ε₂ of the transitions between bands is already over 1 at 0.3 eV, the lowest energy that is looked at, so no onset is given. A clear window, in which it stays under 1 just above the plasmon, is looked for only where the plasmon lies under 5 eV.", "At 633 nm, by axis, ε is −0.81 + 5.8i across c and 4.1 + 28i along c. Depending on the polarisation, it reflects 37% across c and 57% along c, a contrast of 20 points.", "Between 0.5 and 5 eV, a small sphere of it in water absorbs with its most prominent peak at 2.44 eV, where its cross-section for each volume is 27 μm² per μm³ and ε is 0.99 + 4.2i for the polarisation that absorbs most. By 5 eV that cross-section has risen further, to 39. The sphere's plasmon needs ε₁ near −3.5 and a small ε₂.", "From 0.82 eV to 1.58 eV the crystal is hyperbolic: ε₁ is negative for one polarisation and positive for another, and in both larger in size than ε₂. The loss matters least at 1.16 eV, where ε is −19 + 11i across c and 17 + 4.5i along c. Its lower end is set by the negative ε₁, and just beyond it ε is −45 + 45i across c. Its upper end is set by the negative ε₁, and just beyond it ε is −5.0 + 5.0i across c."]}, "run_times": {"this_property": ["r²SCAN+rVV10 single point with independent-particle optics (16 atoms, 196 k-points, 245 bands, k·p interpolation between the k-points): 70 s on 16 vCPUs (Intel Xeon)."]}}